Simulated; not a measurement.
{"formula": "Cu2CdSiSe3S", "space_group": "Cm", "property": "lattice thermal conductivity", "of": {"temperature_K": 600}, "method": {"name": "the phonons' Boltzmann equation with three-phonon, four-phonon and isotope scattering, and wave-like tunnelling between branches, on forces from r²SCAN", "program": "The DFT code, phono3py 4.13 and FourPhonon 1.3, with our own scripts for the force constants", "known_error": "In our tests near 300 K, some in PBEsol, crystals that were too anharmonic for this method or had imaginary modes came out at 0.3 to 4 times the measured value."}, "notes": ["Se and S are ordered here on sites with like surroundings, over which a real sample may mix them at random. The conductivity is the ordered model's. Scattering by disorder is left out, so the disordered alloy's may be several times lower, above all where it mixes unlike masses.", "An element's sites are numbered in the order in which the structure lists them.", "Wavevectors q are in the reciprocal axes of the conventional cell. After ≡ comes the shortest equivalent one.", "The remaining notes are on the crystal's structure and ground state.", "r²SCAN puts Cu's and Ag's filled d levels too high, so such a compound's gap is typically 0.6 to 1.1 eV too narrow, and can close."], "caution": "Some of these results are doubtful; see the notes after them.", "structure": {"cell": {"a": 7.996, "b": 8.022, "c": 6.658, "beta": 126.3}, "sites": [["Cu", "4b", 0, 0.2357, 0], ["Cd", "2a", 0.4883, 0, 0.4791], ["Si", "2a", 0.9994, 0, 0.4806], ["Se", "2a", 0.6423, 0, 0.2172], ["Se", "4b", 0.1274, 0.2235, 0.7484], ["S", "2a", 0.0897, 0, 0.2321]], "relaxed_in": "r²SCAN", "starting_structure": "a calculated one from the Open Quantum Materials Database"}, "values": {"conductivity_W_per_m_K": null}, "ground_state": {"method": "r²SCAN", "program": "dft", "energy_above_hull_meV_per_atom": 7, "magnetic_order": "none"}, "notes_on_the_results": {"notes": ["The conductivity isn't settled, since at 600 K the calculated widths of its phonons are on average 8.3% of their frequencies, and we trust this perturbation theory only up to 8%. Without four-phonon scattering, whose calculated rates are unsure once they are so high, the mean width would be 5.5%. The fitted force constants give no imaginary phonon.", "The solution itself came to 1.53 W/(m K), as a mean over directions. That and the figures below may be far off, and count as no values. In our tests, crystals that were too anharmonic mostly came out at 0.4 to 0.9 times their measured conductivities, but CuI at 4 times. The force constants were fitted to the forces in 178 randomly displaced supercells, with Born charges found by perturbation theory with r²SCAN.", "By direction, the solution came to 1.61 W/(m K) along a, 1.57 along b and 1.48 along c, and its principal values are 1.40, 1.57 and 1.61. The lowest lies 2° from the normal to a and b.", "The heat capacity is 1.88 MJ/(m³ K). In displacements as large as classical thermal motion's, the cubic forces are 30% of the harmonic ones. The strongest bonds set that figure, which says little of a loosely held atom. Over all the modes, most of which carry little heat, the phonons' widths are on average 8.3% of their frequencies, and would be 5.5% without four-phonon scattering. Four-phonon collisions make 23% of the scattering of those that carry the heat.", "Half of the heat is carried by phonons below 28 cm⁻¹, and nine tenths below 55, in a spectrum that reaches 480 and whose widest gap runs from 287 to 383. Half is carried by free paths of over 62 nm, in modes that hold 0.23% of the heat capacity. Half is carried by phonons that are faster than 2.2 km/s, and half by those that live longer than 23 ps. These medians follow whichever modes still carry the heat, so more scattering can raise them.", "By frequency, 28% of the heat is carried below 20 cm⁻¹, and from there, in steps of 10 cm⁻¹, the shares are 30, 21, 9, 3, 2 and 2%, with 4% above 80. By branch, counted from the lowest at each wavevector, the first 6 carry 36, 32, 22, 1, 2 and 3%, and the other 18 together 4%.", "These are the 8 modes with the largest shares of the heat on this mesh of 1,458 wavevectors, each with its number of equivalent wavevectors, its frequency, speed and lifetime, and their joint share: branch 3 at q = (0, 1/9, 0), ×2, 22 cm⁻¹, 4.6 km/s, 50 ps, 3.9%; branch 3 at q = (1/9, 1/9, −1/9), ×4, 33 cm⁻¹, 4.2 km/s, 20 ps, 2.8%; branch 3 at q = (1/9, 1/9, 0), ×4, 33 cm⁻¹, 4.2 km/s, 20 ps, 2.8%; branch 1 at q = (1/9, 1/9, 0), ×4, 15 cm⁻¹, 2.4 km/s, 62 ps, 2.7%; branch 1 at q = (1/9, 1/9, −1/9), ×4, 15 cm⁻¹, 2.4 km/s, 57 ps, 2.6%; branch 2 at q = (0, 1/9, 0), ×2, 13 cm⁻¹, 2.8 km/s, 90 ps, 2.5%; branch 3 at q = (1/9, 0, −1/9), ×2, 29 cm⁻¹, 4.7 km/s, 23 ps, 2.4%; branch 3 at q = (1/9, 0, 0), ×2, 28 cm⁻¹, 4.7 km/s, 23 ps, 2.4%. The modes nearest Γ also stand for the longer waves that the mesh misses, so their shares, and those of the lowest frequencies, depend on the mesh. The four-phonon rates are sampled at random, so the lifetime and share of a mode that is scattered mostly that way can be far off.", "It would be 30% higher without four-phonon scattering, the same with one isotope of each element, and the same by relaxation times, which treat every collision as resisting the flow. Tunnelling between modes gives 11% of it, or 0.16 W/(m K), which is left out of the shares of the heat above. Our own correction for the longest sound waves, which phono3py's mesh samples poorly, gives 17% of the conductivity. In grains of 100 nm, whose walls scatter every phonon, it is 0.96 W/(m K), or 63% as much. Of the heat in those grains, tunnelling aside, half is carried below 33 cm⁻¹ and nine tenths below 71, and the lowest three branches carry 83%. With the bulk crystal's tunnelling, the conductivity within such a grain is 1.03 W/(m K) along a, 1.00 along b and 0.92 along c. Tunnelling isn't calculated again for the mean values without four-phonon scattering, with one isotope of each element and in grains, but is held at 0.16 W/(m K).", "By the fitted force constants, the lowest optical mode at Γ is 50 cm⁻¹, moving the atoms mostly along b, with 35% of its kinetic energy on Cd, 33% on Cu and 28% on Se (18% on Se2 and 10% on Se1); and the lowest mode of the waves that double the cell, at the zone-boundary point q = (1, 0, 0) ≡ (0, 1, 0), is 44 cm⁻¹, with 59% of its kinetic energy on Cu and 38% on Se (29% on Se2).", "At 600 K its phonons are strongly damped. Heat then also shifts their frequencies, which is left out, and can change the value by a third or more.", "A separate calculation of its harmonic spectrum, by frozen waves, found no imaginary mode at its own wavevectors."]}, "run_times": {"this_property": ["Drawing of randomly displaced supercells: 1 s on 4 vCPUs (Intel Xeon).", "r²SCAN single point, 72 runs: from 12 s (40 atoms, 2×2×2 k-mesh) to 29 s (40 atoms, 16 k-points) on 16 vCPUs (AMD EPYC), summing to 20 min.", "r²SCAN single point, 110 runs: from 17 s (24 atoms, 12 k-points) to 55 s (32 atoms, 12 k-points) on 4 vCPUs (AMD EPYC), summing to 63 min.", "r²SCAN DFPT permittivity and Born charges with their ground state (8 atoms, 128 k-points, 432-point k-mesh for the density and further k-points of its own for the field's response): 93 s on 16 vCPUs (AMD EPYC).", "phono3py and FourPhonon, phonon Boltzmann transport with three-phonon scattering and randomly sampled four-phonon processes, after a fit of force constants to given forces (8 atoms, 1,458 three-phonon q-points): 6.7 min on 16 vCPUs (AMD EPYC).", "Together these used 12 vCPU-hours."]}}